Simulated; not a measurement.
{"formula": "NaLiTeS3", "space_group": "P2_1/m", "property": "Bader charges", "method": {"name": "r²SCAN, with Bader's analysis of the density", "program": "our DFT code", "known_error": "In our tests on over 100 crystals, our DFT code's and VASP's mean charges of an element differed by 0.01 e in the median, and by about 0.3 e at most, in perchlorates, where our DFT code's match a calculation with all the electrons."}, "notes": ["Sites are numbered by element in the order of the structure's list, and are given only where an element's atoms differ by 0.05 e or more.", "A Bader charge is not an oxidation state: in a salt it's usually smaller, and in an alloy it also counts how the atoms share the space.", "Our own script averages the atoms' charges, and gives any maximum of the density on a bond between two like atoms of a non-metal or metalloid to those atoms.", "The values leave out spin–orbit coupling."], "caution": "The crystal's structure or ground state is in some doubt; see the notes after the results.", "structure": {"cell": {"a": 7.08, "b": 3.885, "c": 9.983, "beta": 101.72}, "sites": [["Na", "2e", 0.1315, 0.25, 0.1717], ["Li", "2e", 0.8576, 0.25, 0.4337], ["Te", "2e", 0.3639, 0.25, 0.8243], ["S", "2e", 0.0329, 0.25, 0.6774], ["S", "2e", 0.5222, 0.25, 0.3208], ["S", "2e", 0.7412, 0.25, 0.0103]], "relaxed_in": "r²SCAN", "starting_structure": "a calculated one from the Alexandria database"}, "values": {"mean_charges_e": {"Na": 0.86, "Li": 0.88, "Te": 1.28, "S": -1.01}, "charges_of_unlike_sites_e": {"S1": -1.21, "S2": -0.88, "S3": -0.94}, "mean_basin_volumes_Å3": {"Na": 9.3, "Li": 3.7, "Te": 20.0, "S": 33.8}}, "ground_state": {"method": "r²SCAN", "program": "our DFT code", "energy_above_hull_meV_per_atom": 73, "magnetic_order": "none"}, "notes_on_the_results": {"notes": ["The remaining notes are on the crystal's structure and ground state.", "Without spin–orbit coupling, a narrow gap in r²SCAN of a compound of Sb, Te, Hg or Tl can be too wide as well as too narrow."]}, "run_times": {"this_property": ["Our DFT code, r²SCAN single point with Bader charges (12 atoms, 144 k-points): 20 s on 4 vCPUs (Intel Xeon)."]}}